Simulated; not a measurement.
{"formula": "AlVW2O8", "space_group": "P2/c", "property": "lattice thermal conductivity", "of": {"temperature_K": 300}, "method": {"name": "the phonons' Boltzmann equation with three-phonon, four-phonon and isotope scattering but none by spins, and wave-like tunnelling between branches, on forces from r²SCAN+U", "program": "The DFT code, phono3py 4.13 and FourPhonon 1.3, with our own scripts for the force constants", "known_error": "In our test of r²SCAN near 300 K on 44 crystals that are bonded in three dimensions, it lay typically 13% above single crystals' measured values and 50% above polycrystals', and one in ten was off by a factor of 2. None of those was a metal or a magnet, or held hydrogen."}, "notes": ["The conductivity is a mean over directions, for the perfect lattice as it is at 0 K, whether or not that survives to this temperature.", "The force constants were fitted to the forces in 36 randomly displaced supercells, with Born charges found by perturbation theory with PBEsol+U, on the crystal as relaxed in that, with a U of 2.4 eV on V and 6.2 eV on W.", "The forces are those of the antiferromagnetic state that was calculated, at 0 K. Heat that the spins carry is left out, and so is their scattering of phonons. That scattering would lower the lattice's part, above all where the spins are disordered. In our test at 300 K, MnF₂, MnO and MnTe, and NiO and Fe₂O₃ with a U, came out at 0.7 to 1.4 times their measured conductivities, but Cr₂O₃ at 3.4 times.", "The strongest bonds set the cubic forces' share, which says little of a loosely held atom.", "The carriers' medians are weighted by the heat that each mode carries, and that of the free path needn't be the product of the other two. These medians follow whichever modes still carry the heat, so more scattering can raise them.", "Branches are counted from the lowest at each wavevector.", "The phonons' mesh has 315 wavevectors, and a listed mode's share of the heat is that of all its equivalent wavevectors together. The modes nearest Γ also stand for the longer waves that the mesh misses, so their shares, and those of the lowest frequencies, depend on the mesh.", "Tunnelling between branches is in the conductivity, and is left out of the shares of the heat and of the medians.", "The crystal is taken as perfectly ordered, and any mixing of its elements on one kind of site, as in a solid solution, would usually lower the conductivity, and greatly if their masses differ widely.", "The heat capacity and the diffusivity too are the vibrations' alone.", "Wavevectors q are in the reciprocal axes of the conventional cell.", "The values leave out spin–orbit coupling.", "The remaining notes are on the crystal's structure and ground state.", "The gap in r²SCAN+U may be too narrow, but a U on Mo or W can also open a gap in a crystal that is really a metal.", "The magnetic orders were compared without spin–orbit coupling, which is strong on W, and can change which is lowest.", "r²SCAN+U can choose the wrong magnetic order, or give one to a crystal that really has none."], "caution": "The crystal's structure or ground state is in some doubt; see the notes after the results.", "values": {"conductivity_W_per_m_K": 11, "conductivity_by_axis_W_per_m_K": {"a": 13, "b": 10, "c": 11}, "principal_conductivities_W_per_m_K": [10, 10, 13], "isotopically_pure_conductivity_W_per_m_K": 11, "conductivity_in_100_nm_grains_W_per_m_K": 6.3, "conductivity_by_axis_within_one_100_nm_grain_W_per_m_K": {"a": 7.3, "b": 5.9, "c": 6.2}, "frequency_below_which_heat_is_carried_in_100_nm_grains_cm-1": {"50%": 90, "90%": 280}, "percent_of_heat_by_the_lowest_three_branches_in_100_nm_grains": 59, "lattice_thermal_diffusivity_mm2_per_s": 3.9, "isochoric_heat_capacity_MJ_per_m3_K": 2.87, "heat_carriers": {"median_free_path_nm": 77, "median_speed_km_per_s": 3.3, "median_lifetime_ps": 19, "percent_of_heat_capacity_that_carries_half_the_heat": 0.62}, "frequency_below_which_heat_is_carried_cm-1": {"50%": 68, "90%": 184}, "percent_of_heat_by_frequency_cm-1": {"0 to 50": 31, "50 to 100": 43, "100 to 150": 14, "150 to 200": 3, "200 to 250": 2, "250 to 300": 3, "over 300": 5}, "percent_of_heat_by_branch": {"1": 26, "2": 26, "3": 22, "4": 5, "5": 4, "6": 1, "7 to 72": 15}, "modes_that_carry_the_most_heat": [{"branch": 2, "at": "q = (1/9, 0, −1/5)", "equivalent_wavevectors": 2, "frequency_cm-1": 32, "speed_km_per_s": 4.3, "lifetime_ps": 120, "percent_of_heat": 3.8}, {"branch": 3, "at": "q = (0, 0, 1/5)", "equivalent_wavevectors": 2, "frequency_cm-1": 46, "speed_km_per_s": 6.2, "lifetime_ps": 54, "percent_of_heat": 3.2}, {"branch": 3, "at": "q = (0, 1/7, 0)", "equivalent_wavevectors": 2, "frequency_cm-1": 59, "speed_km_per_s": 6.5, "lifetime_ps": 35, "percent_of_heat": 3.1}, {"branch": 1, "at": "q = (0, 1/7, 1/5)", "equivalent_wavevectors": 4, "frequency_cm-1": 36, "speed_km_per_s": 3.1, "lifetime_ps": 92, "percent_of_heat": 2.9}, {"branch": 2, "at": "q = (1/9, 1/7, 0)", "equivalent_wavevectors": 4, "frequency_cm-1": 46, "speed_km_per_s": 3.6, "lifetime_ps": 67, "percent_of_heat": 2.8}, {"branch": 3, "at": "q = (1/9, 0, 0)", "equivalent_wavevectors": 2, "frequency_cm-1": 59, "speed_km_per_s": 6.5, "lifetime_ps": 37, "percent_of_heat": 2.7}, {"branch": 3, "at": "q = (1/9, 0, −1/5)", "equivalent_wavevectors": 2, "frequency_cm-1": 57, "speed_km_per_s": 6.8, "lifetime_ps": 26, "percent_of_heat": 2.1}, {"branch": 3, "at": "q = (1/9, 1/7, −1/5)", "equivalent_wavevectors": 4, "frequency_cm-1": 79, "speed_km_per_s": 6.0, "lifetime_ps": 18, "percent_of_heat": 2.0}], "heat_capacity_weighted_anharmonic_linewidth_percent_of_frequency": 1.2, "cubic_forces_at_classical_thermal_displacements_percent_of_harmonic": 14, "four_phonon_percent_of_heat_carrying_phonons_scattering": 3, "tunnelling_percent_of_conductivity": 4}, "structure": {"cell": {"a": 5.037, "b": 5.452, "c": 10.363, "beta": 118.65}, "sites": [["Al", "2e", 0, 0.1558, 0.25], ["V", "2f", 0.5, 0.8564, 0.25], ["W", "4g", 0.2582, 0.3354, 0.002], ["O", "4g", 0.2007, 0.3754, 0.6066], ["O", "4g", 0.2121, 0.1268, 0.1416], ["O", "4g", 0.2627, 0.12, 0.866], ["O", "4g", 0.297, 0.3752, 0.3792]], "relaxed_in": "r²SCAN+U (U = 1 eV on V and 3 eV on W)", "starting_structure": "a calculated one from the Materials Project"}, "ground_state": {"method": "r²SCAN+U", "program": "dft", "energy_above_hull_meV_per_atom": 38, "magnetic_order": "antiferromagnetic"}, "notes_on_the_results": {"notes": ["The direction of the lowest principal value lies along b.", "The conductivity would be 3% higher without four-phonon scattering, and unchanged in the relaxation-time approximation.", "Our own correction for the longest sound waves, which phono3py's mesh samples poorly, gives 16% of the conductivity.", "The grains' walls are taken to scatter every phonon. The conductivity in grains includes 0.43 W/(m K) of tunnelling, which was calculated again with the walls' scattering added to the modes' widths. The values by axis within one grain include tunnelling.", "Tunnelling isn't calculated again for the mean values without four-phonon scattering and with one isotope of each element, but is held at 0.43 W/(m K).", "By the fitted force constants, the lowest optical mode at Γ is 111 cm⁻¹, moving the atoms mostly along a, with 90% of its kinetic energy on W; and the lowest mode of the waves that double the cell, at q = (0, 0, 1/2), is 67 cm⁻¹, with 69% of its kinetic energy on W and 19% on O. A mode can be low because its atoms are heavy, so these shares needn't show which atom is held most loosely.", "A separate calculation of its harmonic spectrum, by frozen waves, found no imaginary mode at its own wavevectors.", "The remaining notes are on the crystal's structure and ground state.", "A U works against bonds between atoms of Mo or W, and favours moments in their place. In this crystal, atoms of Mo or W have moments, and their polyhedra share edges or faces. Not all such neighbours really bond. But if these do, their moments, their couplings and the gap may be false, and a form with shorter bonds may be more stable. An oxide may also seem much more stable than it is: of 36 with such moments, the U lowered the energy above the hull in 28, and by over 100 meV per atom in 11."]}, "run_times": {"this_property": ["Drawing of randomly displaced supercells: 4 s on 4 vCPUs (AMD EPYC).", "r²SCAN+U single point, 40 runs (spin-polarised): from 77 s (192 atoms, 4 k-points) to 17 min (240 atoms, 9 k-points) on 16 vCPUs, summing to 3.0 h.", "PBEsol+U single point, 3 runs (48 atoms, spin-polarised): from 8 s (24 k-points) to 50 s (84 k-points) on 16 vCPUs, summing to 76 s.", "PBEsol+U search for the lowest filling of the orbitals (48 atoms, 6 k-points, spin-polarised, light settings): 3.8 min on 4 vCPUs (Intel Xeon).", "PBEsol+U relaxation (48 atoms, 24 k-points, spin-polarised, 7 steps): 17 s on 16 vCPUs (AMD EPYC).", "PBEsol+U single point with band energies, 2 runs (48 atoms, 84 k-points, spin-polarised): 56 s (bands at 35 k-points) and 97 s (bands at 75 k-points) on 16 vCPUs (Intel Xeon).", "PBEsol+U DFPT permittivity and Born charges with their ground state (48 atoms, 36 k-points, further k-points of its own for the field's response, spin-polarised): 3.7 min on 16 vCPUs (Intel Xeon).", "phono3py and FourPhonon, phonon Boltzmann transport with three-phonon scattering and randomly sampled four-phonon processes, after a fit of force constants to given forces (24 atoms, 315 three-phonon q-points): 8.1 min on 16 vCPUs (AMD EPYC).", "Together these used 52 vCPU-hours."]}}